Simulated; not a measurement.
{"formula": "Hf3N4", "space_group": "I-43d", "property": "the elastic constants, and the bulk, shear and Young's moduli", "method": {"name": "small strains, starting from the crystal as relaxed in vdW-DF3-opt2", "program": "VASP 6.6.1", "run_in": "vdW-DF3-opt2", "as_run": ["VASP strained the relaxed crystal, in vdW-DF3-opt2."], "in_general": "The cell is strained slightly along each independent direction, its atoms are relaxed, and the elastic constants are read from the stresses, in the ground state's own method and magnetic order. The moduli are Hill's means for a dense polycrystal at 0 K. They say how a perfect crystal gives at first, and nothing of when it yields or breaks. Our DFT code, VASP or ABINIT gives the forces and stresses, and our own scripts fit the constants to them. Outside our DFT code they also relax the atoms, and they correct VASP's stress for its cutoff."}, "notes": ["VASP strained the relaxed crystal, in vdW-DF3-opt2."], "structure": {"cell": {"a": 6.679}, "sites": [["Hf", "12a", 0.375, 0, 0.25], ["N", "16c", 0.0693, 0.0693, 0.0693]], "relaxed_in": "vdW-DF3-opt2", "starting_structure": "a measured one from the Crystallography Open Database"}, "values": {"bulk_modulus_in_GPa": 251, "shear_modulus_in_GPa": 145, "Young's_modulus_in_GPa": 364}, "notes_on_the_results": {"notes": ["Elastic constants in GPa (atoms relaxed under strains of about 1%): C₁₁ = 458, C₁₂ = 147, C₄₄ = 138.", "A polycrystal, by Hill's mean: bulk modulus 251 GPa, shear modulus 145 GPa, Young's modulus 364 GPa, Poisson's ratio 0.26."]}, "run_times": {"this_calculation": ["The learned potential PET-OMat, finite-difference Hessian to precondition DFT's relaxation, 3 runs (14 atoms): 7 to 11 s each on 4 vCPUs, summing to 29 s.", "VASP, vdW-DF3-opt2 relaxation in a fixed cell for the elastic constants, 3 runs (14 atoms, 5×5×5 k-mesh): from 50 s (2 steps) to 3.4 min (3 steps) on 16 vCPUs (AMD EPYC), summing to 7.5 min.", "Together these used 2.0 vCPU-hours."]}}